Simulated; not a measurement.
{"formula": "Rb4SiS4", "space_group": "P4_2/nmc", "property": "band gap", "method": {"name": "HSE06, without phonons or spin–orbit coupling, but for the values that name the coupling", "program": "dft", "known_error": "In our tests on 150 semiconductors to which it gave 1 to 4 eV, HSE06 missed the measured gap by 0.3 eV on average, and was up to about 1 eV too narrow in ionic ones."}, "caution": "The crystal's structure or ground state is in some doubt; see the notes after the results.", "values": {"band_gap_eV": 3.85, "gap_type": "direct", "valence_top_at": "Γ", "conduction_bottom_at": "Γ", "least_direct_gap_eV": 3.85, "band_gap_with_spin_orbit_eV": 3.83}, "structure": {"origin_choice": 2, "cell": {"a": 9.015, "c": 6.859}, "sites": [["Rb", "8g", 0.25, 0.0285, 0.5992], ["Si", "2a", 0.75, 0.25, 0.75], ["S", "8g", 0.25, 0.552, 0.0767]], "relaxed_in": "r²SCAN+rVV10", "starting_structure": "a calculated one from the Alexandria database"}, "ground_state": {"method": "r²SCAN+rVV10", "program": "dft", "energy_above_hull_meV_per_atom": 20, "band_gap_eV": 3.21, "magnetic_order": "none"}, "notes_on_the_results": {"notes": ["The gap with spin–orbit coupling is HSE06's, less the 0.02 eV that the coupling takes from the gap in r²SCAN on this structure.", "The remaining notes are on the crystal's structure and ground state.", "The crystal lies 20 meV per atom above another structure of this formula, one built by analogy with a form of Rb₄SnS₄, in space group P-43n."]}, "run_times": {"this_property": ["HSE06 single point with band energies (18 atoms, 8 k-points, bands at 4 k-points): 45 s on 16 vCPUs (Intel Xeon).", "r²SCAN single point, 2 runs (18 atoms): 9 s (16 k-points) and 17 s (72 k-points) on 4 vCPUs (Intel Xeon).", "r²SCAN single point with band energies (18 atoms, 16 k-points, bands at 27 k-points): 7 s on 16 vCPUs (Intel Xeon).", "r²SCAN single point with band energies (18 atoms, 16 k-points, bands at 3 k-points): 13 s on 4 vCPUs (Intel Xeon).", "r²SCAN+SOC single point with band energies (18 atoms, 16 k-points, with a search for the band edges over many further k-points): 16 s on 16 vCPUs (Intel Xeon).", "Together these used 21 vCPU-minutes.", "Of these, the runs added for a study of the band edges with spin–orbit coupling (methods run: r²SCAN, r²SCAN+SOC) used 8.7 vCPU-minutes.", "A calculation may also rest on runs that weren't added for it."]}}